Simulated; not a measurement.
{"formula": "CeNiAl4", "space_group": "Cmcm", "property": "Bader charges", "method": {"name": "r²SCAN, with Bader's analysis of the density", "program": "our DFT code", "known_error": "In our tests on over 100 crystals, our DFT code's and VASP's mean charges of an element differed by 0.01 e in the median, and by about 0.3 e at most, in perchlorates, where our DFT code's match a calculation with all the electrons."}, "notes": ["Sites are numbered by element in the order of the structure's list, and are given only where an element's atoms differ by 0.05 e or more.", "A Bader charge is not an oxidation state: in a salt it's usually smaller, and in an alloy it also counts how the atoms share the space.", "Our own script averages the atoms' charges, and gives any maximum of the density on a bond between two like atoms of a non-metal or metalloid to those atoms.", "Electrons between the atoms, as in an electride, count as an atom's unless the density has a maximum there.", "The remaining notes are on the crystal's structure and ground state.", "r²SCAN leaves the 4f electron of trivalent Ce at the Fermi level, which can make an insulator a metal. A partly filled 4f shell has several states in r²SCAN, and a calculation can end in one that is up to 0.1 eV per atom above the lowest.", "r²SCAN can give a metal moments that are too large, or that the real one lacks, and can choose the wrong order."], "caution": "The crystal's structure or ground state is in some doubt; see the notes after the results.", "structure": {"cell": {"a": 4.113, "b": 15.631, "c": 6.597}, "sites": [["Ce", "4c", 0, 0.3856, 0.25], ["Ni", "4c", 0, 0.7257, 0.25], ["Al", "4a", 0, 0, 0], ["Al", "4c", 0, 0.5789, 0.25], ["Al", "8f", 0, 0.1911, 0.0537]], "relaxed_in": "r²SCAN", "starting_structure": "a calculated one from the Materials Project"}, "values": {"mean_charges_e": {"Ce": 1.16, "Ni": -3.49, "Al": 0.58}, "charges_of_unlike_sites_e": {"Al1": -0.34, "Al2": 0.41, "Al3": 1.14}, "mean_basin_volumes_Å3": {"Ce": 21.1, "Ni": 27.2, "Al": 14.4}}, "ground_state": {"method": "r²SCAN", "program": "our DFT code", "energy_above_hull_meV_per_atom": 1, "magnetic_order": "antiferromagnetic"}, "notes_on_the_results": {"notes": ["The remaining notes are on the crystal's structure and ground state.", "In its magnetic order, a distortion shifts atoms by up to 0.01 Å, which is averaged out in the structure that is given."]}, "run_times": {"this_property": ["Our DFT code, r²SCAN single point with Bader charges (24 atoms, 216 k-points, spin-polarised): 9.1 min on 16 vCPUs (AMD EPYC)."]}}